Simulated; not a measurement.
{"formula": "Cr2TiO5", "space_group": "C2/c", "property": "refractive index and optical absorption", "method": {"name": "r²SCAN+U by independent particles, moved to HSE06's gap, without excitons, local fields, phonons or spin–orbit coupling", "program": "dft", "known_error": "We have no test on magnets, and in our tests on 54 other crystals with direct gaps over 1.2 eV, it missed the refractive index measured below the gap by 3% on average."}, "notes": ["In a magnet one shift for all transitions is crude, and those within an ion's own shell, which colour many such crystals, are missing.", "The onsets share the error of HSE06's gap. In our tests on 44 magnetic insulators of 3d metals, HSE06 missed the measured gap, mostly an edge of absorption, by 0.7 eV on average, and was usually too wide.", "The remaining notes are on the crystal's structure and ground state.", "In our tests on oxides, the gap in r²SCAN with a U missed measured ones by 0.5 eV on average, and was about as often too wide as too narrow.", "r²SCAN+U can choose the wrong magnetic order, or give one to a crystal that really has none."], "caution": "The crystal's structure or ground state is in some doubt; see the notes after the results.", "structure": {"cell": {"a": 9.789, "b": 5.028, "c": 7.135, "beta": 111.72}, "sites": [["Cr", "8f", 0.1233, 0.4933, 0.2135], ["Ti", "4a", 0, 0, 0], ["O", "4e", 0, 0.8068, 0.25], ["O", "8f", 0.0828, 0.3366, 0.4458], ["O", "8f", 0.1876, 0.1512, 0.1524]], "relaxed_in": "r²SCAN+U (U = 1 eV on Cr and 1.4 eV on Ti)", "starting_structure": "a calculated one from the Alexandria database"}, "values": {"refractive_index_at_long_wavelengths": 2.33, "electronic_permittivity": 5.41, "refractive_index_at_589_nm": 2.43, "refractive_index_at_589_nm_by_polarisation": {"at 12° from c": 2.33, "along b": 2.45, "at 34° from a": 2.51}, "birefringence_at_long_wavelengths": 0.151, "birefringence_at_589_nm": 0.173, "abbe_number": 15, "onset_of_direct_absorption_at_1_per_μm_eV": 3.38, "onset_above_band_gap_eV": 0.17, "onset_of_direct_absorption_at_10_per_μm_eV": 3.54, "direct_absorption_at_589_nm_per_μm": 0, "efficiency_of_an_ideal_solar_cell_0.5_μm_thick_by_direct_absorption_percent": 1.9}, "ground_state": {"method": "r²SCAN+U", "program": "dft", "energy_above_hull_meV_per_atom": 55, "magnetic_order": "antiferromagnetic"}, "notes_on_the_results": {"notes": ["Every transition is moved up by 1.18 eV, which makes the least direct gap 3.24 eV, as in HSE06. The band gap in HSE06 is 3.20 eV, and without phonons nothing is absorbed between the two.", "The transition across r²SCAN+U's least direct gap is forbidden or nearly so: its Kane energy 2|p|²/m is under 0.01 eV. The first transition at that point whose mean Kane energy is 1 eV or more lies 2.78 eV higher.", "Some polarisation reaches 1 per μm at 3.33 eV, and at 3.43 eV all of them do, a spread of 0.10 eV. The first polarisation lies along b and the last nearly perpendicular to the bc plane, 90° apart.", "Up to 10 eV, the mean ε₂, smoothed by 0.1 eV, has peaks of 3.6 at 4.3 eV and 7.1 at 7.2 eV.", "The remaining notes are on the crystal's structure and ground state.", "Another structure of this formula, one from OQMD in space group Cmcm, lies 12 meV per atom below the crystal."]}, "run_times": {"this_property": ["HSE06 single point with band energies (32 atoms, 24 k-points, bands at 7 k-points, spin-polarised): 94 s on 16 vCPUs (AMD EPYC).", "r²SCAN+U single point with independent-particle optics (32 atoms, 120 k-points, 60-point k-mesh for the optics, 279 bands, k·p interpolation between the k-points, spin-polarised): 1.9 min on 16 vCPUs (AMD EPYC).", "r²SCAN+U single point with independent-particle optics (32 atoms, 120 k-points, 1 k-point for the optics, 102 empty bands, spin-polarised): 46 s on 16 vCPUs (AMD EPYC).", "Together these used 68 vCPU-minutes."]}}